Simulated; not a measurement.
{"step": "Ti(HN(CH3)2)(N(CH3)2)2(NH2)(Cp)* → Ti(N(CH3)2)2(NH2)(Cp)* + HN(CH3)2*", "abbreviations": {"Cp": "cyclopentadienyl, C5H5"}, "face": "TiN(100)", "about": "Part of a network of reactions for the thermal atomic layer deposition of TiN on itself. The slab was cut from the crystal at rev-vdW-DF2's lattice (a = 4.230 Å), and is 6.4 Å thick, with its lowest 50% of atoms held and N and Ti outermost. In rev-vdW-DF2 it had the lowest surface energy of 6 endings with the film's own formula, of 6 low-index faces that aren't polar, each in its smallest cell. In rev-vdW-DF2's tests of this slab with Cl, CO and an adatom, a finer k-mesh than the energies' moved an energy of adsorption by up to 0.03 eV (1.4%), a wider cell (where the site was the same) by 0.010 eV (0.5%), and more held layers by 0.12 eV (6.2%), where the percentages are of those energies' mean size. Its low work function can bring the program's warning of density in the vacuum, but 7.5 Å more vacuum moved the energies of NH₃, NH₂ and Br by under 0.001 eV (0.1% of their binding). Vibrations are taken on a rigid slab, so by the reduced mass the stretch of a bond to one of its N, other than H's, can be a quarter or more too low.", "method": "Plane-wave PAW DFT in our DFT code. rev-vdW-DF2 made the structures and vibrations, from starts that learned potentials proposed, and r²SCAN+rVV10, optB88-vdW and RPBE are single points on those structures. optB88-vdW is close kin to rev-vdW-DF2, so their agreement shows little, and RPBE has no dispersion, so it binds large fragments too weakly. A star marks what is adsorbed. Each fragment is alone in its cell on a clean face, where a film that grows is crowded and rough. Energies are electronic, with no zero-point energy unless they say so. The slab is Ti60N60, with its lowest 60 atoms held, in a cell of 1.34 nm² by 25 Å, with a dipole correction. Its k-mesh is 2×2 shifted for structures and 2×2 shifted for energies, which are extrapolated from a Gaussian smearing of 0.2 eV. Each energy had a search for lower electronic states. rev-vdW-DF2's also tested for a magnet, and the other methods have spin only where it found one. Wavenumbers are with the slab held still, so by the reduced mass the stretch of a bond to one of its atoms is too low, by up to about half where that atom is much the lighter. Reactants and products are each at their lowest found, and apart, from runs that aren't among those timed here. Atoms count as bonded within 1.22 times the sum of their covalent radii plus 0.1 Å, and hollows of different stacking aren't told apart.", "search": "The learned potential PET-MAD began 18 scans and 40 guesses with the bonds half made, and refined the lowest, which it also tried at 24 other places. Another learned potential climbed from 32 copies of the lowest tops. DFT tried 2 of the lowest paths, and a lower one may exist. Moves between sites and conformers are taken to be faster than the step. One calculator jumped between all these structures, which is the likely cause of any warning on its trajectory's energy.", "known_errors": ["Against 15 barriers of small molecules on Ru, Rh, Ir and NiAl, derived from measurements (three are those of functionals that match molecular beams, one of them RPBE), the mean absolute error was 0.41 eV (46% of the mean size) in rev-vdW-DF2, 0.50 (55%) in r²SCAN+rVV10, 0.35 (39%) in optB88-vdW and 0.16 (18%) in RPBE. On average rev-vdW-DF2 put the 7 from the gas 0.56 eV (77%) too low, the 5 splittings on the surface 0.29 eV (31%) too low and the 3 recombinations 0.28 eV (22%) too high. In rev-vdW-DF2, 29 differences between them of over 0.2 eV (0.87 on average) were 58% off, and 86% had the right sign. So rev-vdW-DF2 missed our pass mark (0.2 eV and 25%, with differences under 50% off and 85% right in sign). RPBE met it. Trends between faces are barely tested. No measured case had a halogen, a precursor or a large ligand, or was on Mo or a silicide.", "In all 26 whole reactions that were checked against tabulated enthalpies (of metal halides, carbonyls and RuO₄), all four methods put the way from the gaseous precursor to the film too far uphill, by a mean 1.6 to 1.9 eV a molecule (47% to 57% of the mean size). Their spread doesn't show this error, and how it's shared among the steps is unknown.", "A random 162 steps were searched again on PET-MAD alone, about three times as hard and from another seed. In rev-vdW-DF2 its top was over 0.1 eV lower (about 14% of a typical barrier) in 24, and that much higher in 11. Only 10 of the lower ones were converged saddles that lead to the products, and those were at most 0.5 eV lower.", "As a test of the program alone, VASP made r²SCAN+rVV10 single points on the same structures for 1099 steps of smaller fragments without spin. Its barriers differed from our DFT code's by a mean 0.004 eV (0.6% of their mean size), and by at most 0.03."], "outcome": "The top is a saddle that was converged on DFT's forces, with a negative curvature along its mode. DFT relaxations from its two sides gave the structures before and after it. Those could stop at 0.05 eV/Å, so either may be a shelf and no true minimum.", "top_above_the_reactants_eV": {"rev-vdW-DF2": 0.03, "r²SCAN+rVV10": 0.06, "optB88-vdW": 0.02, "RPBE": -0.13, "range": "0.19 eV, of values near zero (0.04 eV without RPBE)"}, "reaction_energy_eV": {"rev-vdW-DF2": -1.73, "r²SCAN+rVV10": -1.53, "optB88-vdW": -1.67, "RPBE": -1.41, "range": "0.32 eV, 20% of their mean size (0.20 eV without RPBE)", "signs": "agree"}, "rates": {"about": "By transition-state theory, at kT/h over the highest in free energy of the top and the two sides, with no tunnelling, diffusion or count of equivalent paths. Where two fragments meet, a constant is per site, and is to be multiplied by both coverages. The adsorbate's atoms vibrate harmonically on a rigid slab, with imaginary modes and those under 50 cm⁻¹ raised to that, which understates the entropy of what is loosely bound.", "°C": [200, 300, 400], "forward": {"rev-vdW-DF2_zero_point_change_to_the_top_eV": -0.03, "rev-vdW-DF2_prefactor_over_the_top_at_300_°C_per_s": "7.9e+12", "log10_rate_constant_per_s": {"rev-vdW-DF2": [12.9, 12.9, 12.9], "r²SCAN+rVV10": [12.6, 12.7, 12.7], "optB88-vdW": [13.0, 13.0, 13.0], "RPBE": [13.0, 13.1, 13.1], "range": [0.4, 0.4, 0.4], "range_without_RPBE": [0.4, 0.3, 0.3]}}, "backward": {"rev-vdW-DF2_zero_point_change_to_the_top_eV": 0.04, "rev-vdW-DF2_prefactor_over_the_top_at_300_°C_per_s": "1.7e+12", "log10_rate_constant_per_s": {"rev-vdW-DF2": [-7.0, -3.7, -1.3], "r²SCAN+rVV10": [-5.1, -2.1, 0.0], "optB88-vdW": [-6.2, -3.0, -0.7], "RPBE": [-3.4, -0.6, 1.3], "range": [3.6, 3.1, 2.6], "range_without_RPBE": [1.9, 1.6, 1.3]}}}, "in_rev-vdW-DF2": {"apart": {"Ti(HN(CH3)2)(N(CH3)2)2(NH2)(Cp)*": "N to 1 Ti (×3)", "Ti(N(CH3)2)2(NH2)(Cp)*": "Ti to 1 N and 4 Ti; N to 1 Ti (×3)", "HN(CH3)2*": "N to 1 Ti"}, "along_the_path": {"before": {"eV_against_the_top_on_the_structures_mesh": -0.03, "parting_Ti1–N6_Å": 2.53, "bonded": "N to 1 Ti (×3)"}, "top": {"eV_against_the_top_on_the_structures_mesh": 0.0, "parting_Ti1–N6_Å": 2.92, "bonded": "N to 1 Ti (×3)"}, "after": {"eV_against_the_top_on_the_structures_mesh": -1.46, "parting_Ti1–N6_Å": 4.77, "bonded": "Ti to 1 N and 4 Ti; N to 1 Ti (×4)"}}, "at_the_top": {"bonds_to_the_slab_Å": {"N16–Ti(s)": [2.36], "N25–Ti(s)": [2.39], "N40–Ti(s)": [2.16]}, "own_bonds_Å": {"C2–N6": 1.46, "N6–C8": 1.47, "Ti1–N16": 2.28, "C12–N16": 1.47, "N16–C17": 1.47, "Ti1–N25": 2.29, "C21–N25": 1.47, "N25–C26": 1.47, "Ti1–C30": 2.41, "Ti1–C32": 2.52, "C30–C32": 1.41, "Ti1–C34": 2.5, "C32–C34": 1.41, "Ti1–C36": 2.38, "C34–C36": 1.42, "Ti1–C38": 2.34, "C30–C38": 1.42, "C36–C38": 1.42, "Ti1–N40": 2.08}, "bader_charge_e": -0.68, "bader_charges_e": {"Ti1": 1.72, "C2": 0.31, "N6": -0.99, "C8": 0.32, "C12": 0.31, "N16": -1.11, "C17": 0.32, "C21": 0.31, "N25": -1.11, "C26": 0.3, "C30": -0.13, "C32": -0.11, "C34": -0.13, "C36": -0.15, "C38": -0.15, "N40": -1.17}, "work_function_eV": {"clean": 3.18, "with_it": 2.73}, "d_band_centre_of_the_bonded_atoms_when_clean_eV": 0.79, "moment_of_the_cell_μB": 0.99, "largest_move_of_a_slab_atom_Å": 0.18, "wavenumbers_cm-1": "52i 50 65 68 82 97 105 119 131 150 156 179 183 190 192 209 219 222 230 241 249 255 258 268 271 285 289 312 329 334 341 355 397 399 421 445 449 484 490 506 585 594 722 755 774 796 812 827 835 835 873 885 892 899 946 1003 1008 1011 1013 1017 1049 1053 1057 1059 1064 1080 1088 1101 1106 1116 1137 1159 1177 1184 1228 1250 1356 1360 1365 1374 1379 1387 1388 1399 1405 1408 1415 1421 1429 1430 1436 1438 1443 1451 1452 1454 1458 1462 1466 1507 2773 2790 2798 2814 2838 2858 2869 2872 2892 2901 2952 2998 2999 3011 3028 3053 3054 3066 3131 3133 3147 3153 3161 3340 3385 3405", "structure_Å": "Ti1 0.00 0.00 3.23; C2 -1.83 -3.36 2.85; H3 -1.98 -4.40 3.21; H4 -2.77 -3.04 2.37; H5 -1.04 -3.38 2.09; N6 -1.49 -2.41 3.91; H7 -0.61 -2.71 4.34; C8 -2.55 -2.45 4.94; H9 -3.51 -2.19 4.47; H10 -2.35 -1.73 5.74; H11 -2.65 -3.46 5.38; C12 -2.20 2.19 2.76; H13 -3.12 2.58 2.27; H14 -2.38 2.30 3.85; H15 -1.36 2.84 2.47; N16 -1.96 0.79 2.38; C17 -3.16 0.07 2.85; H18 -3.29 0.14 3.95; H19 -3.12 -0.99 2.57; H20 -4.08 0.51 2.41; C21 3.01 -0.83 2.71; H22 3.27 -0.92 3.78; H23 3.79 -1.44 2.18; H24 3.14 0.21 2.41; N25 1.67 -1.34 2.41; C26 1.66 -2.72 2.93; H27 2.52 -3.30 2.53; H28 1.77 -2.75 4.04; H29 0.75 -3.26 2.64; C30 1.36 1.08 4.91; H31 2.24 1.62 4.59; C32 1.32 -0.26 5.35; H33 2.17 -0.94 5.44; C34 -0.01 -0.59 5.66; H35 -0.33 -1.54 6.06; C36 -0.82 0.54 5.40; H37 -1.90 0.62 5.55; C38 0.03 1.58 4.94; H39 -0.27 2.59 4.68; N40 0.90 1.51 2.12; H41 0.51 2.43 2.35; H42 1.90 1.61 2.32; Ti(s) -2.04 0.67 0.03; Ti(s) 1.55 -1.49 0.03; Ti(s) 0.83 1.39 -0.03"}}, "notes": ["Whatever has over nine atoms other than H is in a wider cell than the rest. Each energy is taken against its own cell's clean slab.", "In RPBE the top lies below the reactants or the products, so the barrier is only the rise to the higher of those."], "run_times": ["a search for a fragment's poses with the learned potential PET-MAD (162 atoms): 2,197 s on 16 vCPUs (AMD EPYC).", "a search for a step's saddles with the learned potential PET-MAD (162 atoms): 2,698 s on 16 vCPUs (AMD EPYC).", "rev-vdW-DF2 search for a saddle and its ends in our DFT code, with the learned potential PET-MAD choosing the steps (162 atoms): 4,990 s on 16 vCPUs (AMD EPYC).", "rev-vdW-DF2 relaxation of a slab in our DFT code (120 atoms): 53 s on 16 vCPUs (AMD EPYC).", "rev-vdW-DF2 single point on a slab in our DFT code, with a search for lower electronic states, 3 runs (120 to 162 atoms): 85 to 949 s each on 16 vCPUs (AMD EPYC, Intel Xeon).", "r²SCAN+rVV10 single point on a slab in our DFT code, with a search for lower electronic states, 2 runs (120 to 162 atoms): 297 to 793 s each on 16 vCPUs (AMD EPYC, Intel Xeon).", "optB88-vdW single point on a slab in our DFT code, with a search for lower electronic states, 2 runs (120 to 162 atoms): 63 to 292 s each on 16 vCPUs (AMD EPYC, Intel Xeon).", "RPBE single point on a slab in our DFT code, with a search for lower electronic states, 2 runs (120 to 162 atoms): 45 to 486 s each on 16 vCPUs (Intel Xeon).", "searches for saddles and their ends with a learned potential, and not DFT (162 atoms): 42 s on one shared H100.", "rev-vdW-DF2 force constants of an adsorbate by finite differences in our DFT code, 7 runs (162 atoms): 1,942 to 5,345 s each on 16 vCPUs (AMD EPYC, Intel Xeon)."]}